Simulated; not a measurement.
{"formula": "Sc3Ru2RhSn3", "space_group": "P-62m", "property": "relaxed structure and formation energy", "method": {"name": "r²SCAN", "program": "dft", "known_error": "On alloys and other crystals with few anions or none in our tests, it missed measured formation enthalpies by 0.05 eV per atom and volumes by 1.5% on average. Its competing phases and elements may have used any of our builds. Put on one zero, their energies agreed within 0.13 meV per atom in nine of ten, but about one magnetic run in fifty ended in another state."}, "notes": ["A learned potential took the relaxation's first steps, and DFT finished it. No distortion of lower symmetry was looked for, except any that an order of spins or orbitals brings, so the crystal may be unstable against one.", "The values with spin–orbit coupling rest on a further run, with no atom moved. All the others leave it out.", "The hull is built from a list of measured and predicted phases of these elements, in the same method. Most of those were relaxed by a learned potential and then loosely by DFT, which in a few left the potential's cell as it was.", "In our tests the cohesive energies of 22 transition metals missed by 0.4 eV per atom on average, and a compound carries its elements' errors in proportion.", "The states at the Fermi level are averaged over about 0.1 eV.", "The formation energy is relative to hcp Sc (ferromagnetic in r²SCAN, unlike the real metal; the moments lower that metal by about 40 meV per Sc atom), hcp Ru, fcc Rh and grey Sn.", "Our list of phases has no other structure of this formula, so none was compared.", "r²SCAN puts grey tin, the reference for Sn, about 0.1 eV per atom too far below white tin, the metal (against the real difference in Mehl et al., arXiv:2010.07168). So a metal's formation energy can be about 0.1 eV too high for each Sn atom, as our fit to measured intermetallics also finds, with a wide scatter. That changes its energy above the hull only where elemental Sn is a competing phase."], "structure": {"cell": {"a": 7.547, "c": 3.397}, "sites": [["Sc", "3f", 0.3918, 0, 0], ["Ru", "2d", "1/3", "2/3", 0.5], ["Rh", "1a", 0, 0, 0], ["Sn", "3g", 0.7219, 0, 0.5]], "relaxed_in": "r²SCAN", "before_relaxation": {"source": "a calculated one from the Alexandria database", "space_group": "P-62m", "cell": {"a": 7.57, "c": 3.437}, "sites": [["Sc", "3f", 0.3924, 0, 0], ["Ru", "2d", "1/3", "2/3", 0.5], ["Rh", "1a", 0, 0, 0], ["Sn", "3g", 0.7221, 0, 0.5]]}}, "values": {"formation_energy_eV_per_atom": -0.665, "energy_above_hull_meV_per_atom": 74, "cohesive_energy_eV_per_atom": 5.1, "band_gap_eV": 0.0, "states_at_fermi_level_per_eV_per_atom": 0.8, "unenhanced_sommerfeld_coefficient_mJ_per_K2_per_mol_of_atoms": 1.89, "density_g_per_cm3": 7.89, "volume_Å3_per_atom": 18.62, "magnetic_order": "none", "formation_energy_with_spin_orbit_eV_per_atom": -0.664, "band_gap_with_spin_orbit_eV": 0.0, "states_at_fermi_level_with_spin_orbit_per_eV_per_atom": 0.76, "dimensions_of_bonding": 3, "is_polar": false, "nearest_neighbours_Å": {"Rh–Sn": 2.7, "Ru–Sn": 2.75, "Sc–Ru": 2.88}, "neighbours": {"Sc": "4 Ru at 2.88 Å, 1 Rh at 2.96 Å, 6 Sn (2 at 3.01 and 4 at 3.13 Å) and 2 Sc at 3.40 Å", "Ru": "3 Sn at 2.75 Å, 6 Sc at 2.88 Å and 2 Ru at 3.40 Å", "Rh": "6 Sn at 2.70 Å and 3 Sc at 2.96 Å", "Sn": "2 Rh at 2.70 Å, 2 Ru at 2.75 Å, 6 Sc (2 at 3.01 and 4 at 3.13 Å) and 2 Sn at 3.40 Å"}, "shortest_distances_of_other_pairs_Å": {"Rh–Rh": 3.4}, "lowest_mixture_of_other_formulas": [{"formula": "ScRuSn", "space_group": "I4/mmm", "share_of_atoms": 0.667, "formation_energy_eV_per_atom": -0.657, "structure_is_from": "OQMD"}, {"formula": "ScRhSn", "space_group": "P-62m", "share_of_atoms": 0.333, "formation_energy_eV_per_atom": -0.903, "structure_is_by_analogy": true}], "energy_above_that_mixture_meV_per_atom": 74}, "notes_on_the_results": {"notes": ["No lower state came from starting with parallel or opposed spins. The first, coarse run had moments, which died in the relaxation."]}, "run_times": {"relaxation_and_ground_state": ["The learned potential PET-MAD, first guess at the structure, which DFT may not use (9 atoms): 14 s on 4 vCPUs (AMD EPYC).", "r²SCAN single point, 9 runs (9 atoms): from 13 s (300 k-points, light settings) to 64 s (735 k-points) on 4 vCPUs, summing to 4.2 min.", "r²SCAN single point, 3 runs (18 atoms, spin-polarised, light settings): from 14 s (150 k-points) to 28 s (198 k-points) on 16 vCPUs (AMD EPYC), summing to 61 s.", "r²SCAN relaxation, 3 runs (9 atoms): from 12 s (275 k-points, spin-polarised, 5 steps) to 29 s (735 k-points, 6 steps) on 16 vCPUs (AMD EPYC), summing to 58 s.", "r²SCAN single point with band energies (9 atoms, 324 k-points, bands at 140 k-points): 11 s on 16 vCPUs (AMD EPYC).", "r²SCAN single point with density of states (9 atoms, 144 k-points, 1,152-point k-mesh for the density of states): 22 s on 4 vCPUs (AMD EPYC).", "r²SCAN+SOC single point with density of states (9 atoms, 144 k-points, 1,152-point k-mesh for the density of states): 28 s on 16 vCPUs (AMD EPYC).", "Together these used 61 vCPU-minutes."]}}